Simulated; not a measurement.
{"formula": "YAu2Zn3", "space_group": "C2/m", "property": "optical response and colour of a metal", "method": {"name": "r²SCAN", "program": "dft", "known_error": "In our tests on 21 metals, its reflectance near 633 nm missed the measured one by 4 percentage points in the median, but by 19 to 28 in copper, TiN and AuAl₂, and in an earlier test by 38 in VN."}, "notes": ["The spectrum is that of independent particles, without local fields or spin–orbit coupling. The free electrons' damping isn't calculated, but taken as 0.1 eV. The transitions between bands are smeared by 0.1 eV, and their lifetimes, which would smooth peaks and dips, are left out.", "A reflectance is a flat surface's at normal incidence, and the colour is that of its mirror reflection in daylight. They and ε are means over polarisations. The film is free-standing and has that mean ε, and the sunlight is AM1.5G. The sphere is far smaller than the wavelength, and a value for a range is a mean over photon energy.", "r²SCAN puts the filled d bands of Au too high, so any transitions from them begin too low, in a true metal by some tenths of an eV.", "The lowest plasmon is taken as the first energy at which ε₁ rises through zero with an ε₂ under 2, or under 5 if that zero is sharp. The strongest peak of energy loss can lie far higher. Over 8 eV ε₁ often grazes zero, so the plasmon can be many eV wide, and another zero could have counted. Its energy hasn't been tested against measurement."], "structure": {"cell": {"a": 13.858, "b": 4.176, "c": 8.473, "beta": 117.27}, "sites": [["Y", "4i", 0.1383, 0, 0.0179], ["Au", "4i", 0.2169, 0, 0.732], ["Au", "4i", 0.4532, 0, 0.8146], ["Zn", "4i", 0.0527, 0, 0.3894], ["Zn", "4i", 0.2966, 0, 0.4842], ["Zn", "4i", 0.4081, 0, 0.3107]], "relaxed_in": "r²SCAN", "starting_structure": "a calculated one from the Alexandria database"}, "values": {"unscreened_plasma_energy_of_free_electrons_eV": 4.62, "least_unscreened_plasma_energy_over_polarisations_eV": 3.34, "polarisation_of_plasmon_and_onset": "in the direction in which the crystal conducts best", "lowest_plasmon_eV": 12.77, "interband_onset_eV": null, "reflectance_percent": {"450 nm": 58, "550 nm": 60, "633 nm": 70, "650 nm": 71}, "permittivity_at_633_nm": {"ε1": -13, "ε2": 16}, "interband_ε2": {"0.5 eV": 82, "0.75 eV": 63, "1 eV": 45, "1.25 eV": 38, "1.5 eV": 31, "2 eV": 15, "3 eV": 12, "5 eV": 6.4}, "plasmonic_quality_−ε1/ε2_at_633_nm": 0.8, "colour_CIELAB": {"L*": 83, "a*": 5, "b*": 4, "C*": 7}, "sunlight_absorbed_by_an_opaque_piece_percent": 31, "daylight_through_a_10_nm_film_percent": 29, "width_of_hyperbolic_range_eV": 0.0, "absorption_of_a_small_sphere_in_water_um2_per_um3": {"400 to 700 nm": 18, "700 to 1350 nm": 3.5}, "mean_interband_ε2_from_800_to_2500_nm": 50}, "ground_state": {"method": "r²SCAN", "program": "dft", "energy_above_hull_meV_per_atom": 53, "magnetic_order": "none"}, "notes_on_the_results": {"notes": ["The free electrons' plasma energy is 4.62 eV (6.0 along b, 4.1 along a and 3.3 perpendicular to the ab plane). The plasmon is given for light polarised in the direction in which the crystal conducts best. With the transitions between bands, the lowest plasmon lies at 12.77 eV, where that polarisation's ε₁ rises through zero and ε₂, with the free electrons' part, is 1.2.", "For light polarised in the direction in which the crystal conducts best, the ε₂ of the transitions between bands is already over 1 at 0.3 eV, the lowest energy that is looked at, so no onset is given. A clear window, in which it stays under 1 just above the plasmon, is looked for only where the plasmon lies under 5 eV.", "At 633 nm, depending on the polarisation, the reflectance runs from 68 to 71%, a contrast of 3 points.", "The absorption of a small sphere of it in water has no strong, clear peak between 0.5 and 5 eV, but rises to 76 μm² per μm³ by 5 eV. The sphere's plasmon needs ε₁ near −3.5 and a small ε₂.", "From 1.06 eV to 1.16 eV, ε₁ is negative for one polarisation and positive for another, and that is the widest of several such stretches. But to count as hyperbolic it has to be larger in size than ε₂ in both, and no such range is 0.05 eV wide. Within that stretch it comes nearest at 1.12 eV, where ε is −31 + 35i along b and 0.55 + 47i at 56° from c.", "The remaining notes are on the crystal's structure and ground state.", "The crystal lies 53 meV per atom above another structure of this formula, one from OQMD in space group P6/mmm."]}, "run_times": {"this_property": ["r²SCAN single point with independent-particle optics (12 atoms, 288 k-points, 161 bands, k·p interpolation between the k-points): 1.7 min on 16 vCPUs (Intel Xeon)."]}}